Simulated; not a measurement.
{"formula": "EuSe", "space_group": "Pm-3m", "property": "magnetic ordering temperature, exchange couplings and magnons", "method": {"name": "r²SCAN+U (U = 5.4 eV on Eu) linear response, with a classical Monte Carlo", "program": "The DFT code and UppASD 6.0.2"}, "notes": ["The spins are turned slightly, with all the electrons free to relax, and the energy is mapped on E = −Σ J e·e over pairs of unit vectors, so a positive J favours parallel spins.", "The magnons are from linear spin-wave theory without anisotropy.", "The Curie–Weiss temperature is much rougher than an ordering temperature, and can have the wrong sign where couplings compete.", "A coupling's neighbours are the number of such pairs that an atom of its first site has, on average.", "The remaining notes are on the crystal's structure and ground state.", "r²SCAN can make the volume of a compound of divalent Eu 5% too small."], "caution": "Some of these results are doubtful; see the notes after them.", "values": {"curie_temperature_K": 19, "mean_field_temperature_K": 36, "curie_weiss_temperature_K": 36, "model_keeps_the_order": true, "magnon_bandwidth_meV": 5.2, "spin_wave_stiffness_meV_Å2": 2.0, "exchange_stiffness_pJ_per_m": 0.11, "mean_spins_with_what_they_induce_μB": {"Eu": 7.0}, "chief_couplings": [{"pair": "Eu–Eu", "distance_Å": 3.71, "neighbours": 6, "J_meV": 1.81}, {"pair": "Eu–Eu", "distance_Å": 5.24, "neighbours": 12, "J_meV": 0.23}, {"pair": "Eu–Eu", "distance_Å": 6.42, "neighbours": 8, "J_meV": -0.54}]}, "measured": ["Measured on EuSe (NaCl type, Fm-3m): Curie temperature 2.8 K (ferromagnetic below this, antiferromagnetic above up to 4.6 K).", "Measured on EuSe (Fm-3m): Curie-Weiss temperature 9 K (undoped).", "Measured on EuSe (NaCl type, Fm-3m): Curie-Weiss temperature 9 K."], "structure": {"cell": {"a": 3.707}, "sites": [["Eu", "1a", 0, 0, 0], ["Se", "1b", 0.5, 0.5, 0.5]], "relaxed_in": "r²SCAN+rVV10", "starting_structure": "a calculated one from the Open Quantum Materials Database"}, "ground_state": {"method": "r²SCAN+rVV10", "program": "dft", "energy_above_hull_meV_per_atom": 287, "magnetic_order": "ferromagnetic"}, "notes_on_the_results": {"notes": ["Europium's couplings are weak, so they can be sensitive to the PAW data, to the U, and to the orbitals on which that acts, which here are orthogonalised pseudo-atomic ones.", "In this calculation it is an insulator, with a gap of 0.42 eV. That is judged on a k-mesh, between whose points so narrow a gap may close.", "All of one atom's couplings add up to: Eu +9.18 meV. The model fades them out between 7 and 14 Å, and each sum is of the faded ones, though the chief couplings are given whole.", "In the model this order is stable against every small turn, so no spiral, canting or other order lies lower.", "Couplings that oppose this order cancel 33% of those that favour it. The Monte Carlo's figure is sensitive to errors in that share.", "The response is on a k-mesh of 500 points, with a smearing of 0.05 eV.", "The remaining notes are on the crystal's structure and ground state.", "The crystal lies 287 meV per atom above another structure of this formula, a measured one (COD 9008634) in space group Fm-3m.", "r²SCAN puts europium's filled 4f states too high, which often closes a gap, and then makes its magnetic order unreliable. In that functional the crystal's electrons nearly fill whole bands, so the real one may well be a semiconductor.", "r²SCAN+rVV10 can choose the wrong magnetic order in a metal."]}, "run_times": {"this_property": ["r²SCAN+U single point (2 atoms, 250 k-points, spin-polarised, light settings): 5 s on 4 vCPUs (Intel Xeon).", "r²SCAN+U single point with exchange couplings (2 atoms, 500 k-points, spin-polarised): 4.6 min on 4 vCPUs (Intel Xeon).", "UppASD, classical Heisenberg Monte Carlo temperature scan with the model's ground state and spin waves (1 spin and 125 couplings per cell, supercells of some thousands of spins): 2.2 min on 2 vCPUs (AMD EPYC).", "Together these used 23 vCPU-minutes."]}}